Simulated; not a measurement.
{"title": "Si dissolved in ZrC", "series": ["Guests in ZrC, between the sites", "Guests in ZrC, on the C site", "Guests in ZrC, on the Zr site", "Si in conducting carbides, between the sites", "Si in conducting carbides, on a metal's site", "Si in conducting carbides, on a non-metal's site"], "method": "Plane-wave PAW DFT in our DFT code, in a neutral periodic cell of the ideal crystal, of fixed size, at 0 K, with no zero-point energy or spin–orbit coupling. The learned potentials PET-MAD-S 1.6 and PET-OMat-S 1.0 proposed starting structures, and give none of the values. r²SCAN relaxed them with quicker settings: a 2×2×2 k-mesh, a smearing of 0.2 eV, coarser grids, larger cores for a host's late metals, and plane waves that fade out around 390 eV. r²SCAN's energies are single points at those structures, on a 5×5×5 mesh (interpolated from a coarser one) with that cutoff at 390 eV and a search for lower electronic and magnetic states, and are extrapolated from a smearing of 0.1 eV to none. PBEsol, RPBE and optB86b-vdW gave single points on the coarse mesh, with spin only where r²SCAN has moments and with those structures stretched to each one's own lattice, and take r²SCAN's correction for the mesh.", "definitions": "A solution energy is that of putting one guest atom in the crystal, and is positive where that costs energy. The guest comes from diamond-cubic Si. A removed host atom goes to a reservoir at either of two limits. Each is where the host meets that pure element (hexagonal close-packed Zr; diamond) or, if that comes first, where the other element's vacancies cost nothing. Each method has its own limits, which are named as in r²SCAN. These are outer bounds, which ignore antisites, the host's other compounds and any that the guest would form. A relaxation volume is by how much the defect would swell a free crystal, from the cell's pressure. The strain energy is roughly what that swelling would take off the solution energy, and hasn't been taken off. A route's highest saddle includes the making of any vacancy, and so is its activation energy in equilibrium, along its easiest direction. Routes and sites that aren't listed aren't compared, and may be lower.", "known_errors": "These solution energies haven't been checked against measurements. Interstitials' barriers in compounds haven't been checked against measurements. In compounds, activation energies were on average 51% off the measured ones, and 9 of 10 were too high. That misses our mark for the values. In tests, a final mesh 1.6 times as dense moved 9 solution energies by 0.03 eV on average (0.9% of their size, and 0.06 eV at most). Cells of twice the size moved 15 solution energies by 0.05 eV on average (1.4% of their size, and 0.19 eV at most). VASP in our DFT code's place moved 9 solution energies by 0.01 eV on average (0.3% of their size, and 0.03 eV at most).", "doubts": ["Some of these results are doubtful; see the notes after them."], "host": {"name": "ZrC", "structure": "rock salt", "space_group": "Fm-3m (225)", "r²SCAN lattice constants, Å": [4.712, 4.712, 4.712], "r²SCAN bulk modulus, GPa": 230, "supercell": "128 sites, at least 13.33 Å from their images", "formation energy, eV per atom": {"r²SCAN": -1.06, "PBEsol": -0.93, "RPBE": -0.92, "optB86b-vdW": -0.99}, "r²SCAN mean Bader charges, e": {"Zr": 2.0, "C": -2.0}, "r²SCAN chemical potentials, in eV from the pure elements'": {"Zr-rich (where C vacancies cost nothing)": {"Zr": -0.98, "C": -1.14}, "C-rich": {"Zr": -2.13, "C": 0.0}}}, "sites": {"on the Zr site": {"solution energy, eV": {"against pure Zr": {"r²SCAN": 5.75, "PBEsol": 5.45, "RPBE": 5.4, "optB86b-vdW": 5.58}, "Zr-rich (where C vacancies cost nothing)": {"r²SCAN": 4.77, "PBEsol": 4.55, "RPBE": 4.43, "optB86b-vdW": 4.79}, "C-rich": {"r²SCAN": 3.63, "PBEsol": 3.59, "RPBE": 3.55, "optB86b-vdW": 3.6}}, "agreement": "r²SCAN, PBEsol, RPBE and optB86b-vdW put its value against pure Zr from 5.40 to 5.75 eV, a spread of 6% of r²SCAN's value.", "in r²SCAN": {"guest's nearest atoms' distances, Å": {"C": [1.94, 1.94, 1.94]}, "guest's Bader charge, e": 2.41, "guest's Bader volume, Å³": 7.0, "guest's moment, μB": 0.0, "relaxation volume, Å³": -3.0, "those distances in the perfect crystal, Å": {"C": [2.36, 2.36, 2.36, 2.36, 2.36, 2.36]}, "guest's distance from the site, Å": 0.58, "largest move of a host atom, Å": 0.14, "strain energy of the fixed cell, eV": 0.0, "atoms around the guest (x y z from it, Å)": "C 0.30 -1.89 0.30; C 0.30 0.30 -1.89; C -1.89 0.30 0.30; C 0.33 0.33 2.75; C 2.75 0.33 0.33; C 0.33 2.75 0.33; Zr -2.06 -2.05 0.33; Zr 0.33 -2.05 -2.06; Zr -2.06 0.33 -2.06; Zr 0.33 -1.98 2.69; Zr -1.98 0.33 2.69; Zr 2.69 -1.98 0.33; Zr -1.98 2.69 0.33; Zr 2.69 0.33 -1.98; Zr 0.33 2.69 -1.98"}}, "on the C site": {"solution energy, eV": {"against pure C": {"r²SCAN": 2.77, "PBEsol": 2.37, "RPBE": 2.49, "optB86b-vdW": 2.57}, "Zr-rich (where C vacancies cost nothing)": {"r²SCAN": 1.62, "PBEsol": 1.41, "RPBE": 1.61, "optB86b-vdW": 1.38}, "C-rich": {"r²SCAN": 2.77, "PBEsol": 2.37, "RPBE": 2.49, "optB86b-vdW": 2.57}}, "agreement": "r²SCAN, PBEsol, RPBE and optB86b-vdW put its value against pure C from 2.37 to 2.77 eV, a spread of 14% of r²SCAN's value.", "in r²SCAN": {"guest's nearest atoms' distances, Å": {"Zr": [2.5, 2.5, 2.5, 2.5, 2.5, 2.51]}, "guest's Bader charge, e": -1.32, "guest's Bader volume, Å³": 19.2, "guest's moment, μB": 0.0, "relaxation volume, Å³": 11.8, "those distances in the perfect crystal, Å": {"Zr": [2.36, 2.36, 2.36, 2.36, 2.36, 2.36]}, "guest's distance from the site, Å": 0.0, "largest move of a host atom, Å": 0.15, "strain energy of the fixed cell, eV": 0.06, "atoms around the guest (x y z from it, Å)": "Zr -2.50 0.00 0.00; Zr 0.00 0.00 -2.50; Zr 0.00 2.50 0.00; Zr 0.00 0.00 2.50; Zr 0.00 -2.50 0.00; Zr 2.51 0.00 0.00; C -2.37 0.00 -2.38; C 0.00 -2.37 -2.38; C -2.37 -2.38 0.00; C 2.38 2.38 0.00; C 0.00 2.38 2.38; C 2.38 0.00 2.38; C -2.38 2.38 0.00; C -2.38 0.00 2.38; C 0.00 -2.38 2.38; C 2.38 0.00 -2.38; C 0.00 2.38 -2.38; C 2.38 -2.38 0.00"}}, "added, as an interstitial": {"solution energy, eV": {"r²SCAN": 4.82, "PBEsol": 4.81, "RPBE": 4.78, "optB86b-vdW": 5.0}, "agreement": "r²SCAN, PBEsol, RPBE and optB86b-vdW put it from 4.78 to 5.00 eV, a spread of 5% of r²SCAN's value.", "in r²SCAN": {"form": "The guest lies off the sites, 2.02 Å from the nearest.", "guest's nearest atoms' distances, Å": {"C": [1.91, 1.91, 1.91, 1.94], "Zr": [2.4, 2.41, 2.41, 2.41]}, "guest's Bader charge, e": 2.38, "guest's Bader volume, Å³": 4.6, "guest's moment, μB": 0.0, "relaxation volume, Å³": 16.7, "atoms around the guest (x y z from it, Å)": "C -1.12 1.10 1.10; C 1.10 -1.12 1.10; C 1.10 1.10 -1.12; C -1.12 -1.12 -1.12; Zr 1.38 1.38 1.38; Zr -1.40 1.36 -1.40; Zr 1.36 -1.40 -1.40; Zr -1.40 -1.40 1.36", "strain energy of the fixed cell, eV": 0.12}}}, "compared": {"Zr-rich (where C vacancies cost nothing)": {"lowest of these sites": {"r²SCAN": "C site", "PBEsol": "C site", "RPBE": "C site", "optB86b-vdW": "C site"}, "each route's highest saddle over the guest on its lowest site, or in a pair with a vacancy where that lies lower, eV": {"as an interstitial": {"r²SCAN": 5.59, "PBEsol": 5.7, "RPBE": 5.4, "optB86b-vdW": 5.84}, "by Zr vacancies": {"r²SCAN": 12.46, "PBEsol": 12.58, "RPBE": 11.19, "optB86b-vdW": 13.11}, "by C vacancies": {"r²SCAN": 2.66, "PBEsol": 2.56, "RPBE": 2.47, "optB86b-vdW": 2.67}}, "such a pair's depth under the lowest site, with its vacancy paid for and with no clusters, eV": {"on C sites": {"r²SCAN": 0.13, "PBEsol": 0.13, "RPBE": 0.12, "optB86b-vdW": 0.12}}, "lowest of these routes": {"r²SCAN": "by C vacancies", "PBEsol": "by C vacancies", "RPBE": "by C vacancies", "optB86b-vdW": "by C vacancies"}}, "C-rich": {"lowest of these sites": {"r²SCAN": "C site", "PBEsol": "C site", "RPBE": "C site", "optB86b-vdW": "C site"}, "each route's highest saddle over the guest on its lowest site, eV": {"as an interstitial": {"r²SCAN": 4.32, "PBEsol": 4.61, "RPBE": 4.4, "optB86b-vdW": 4.52}, "by Zr vacancies": {"r²SCAN": 8.9, "PBEsol": 9.55, "RPBE": 8.44, "optB86b-vdW": 9.42}, "by C vacancies": {"r²SCAN": 3.67, "PBEsol": 3.41, "RPBE": 3.23, "optB86b-vdW": 3.73}}, "lowest of these routes": {"r²SCAN": "by C vacancies", "PBEsol": "by C vacancies", "RPBE": "by C vacancies", "optB86b-vdW": "by C vacancies"}}}, "notes_on_the_results": {"doubts": ["The route by Zr vacancies has doubts, which its own record lists."]}, "run_times": ["r²SCAN relaxation of the perfect supercell, in our DFT code (128 atoms): 56 s on 16 vCPUs (AMD EPYC).", "r²SCAN single points at the full cutoff, on the fine mesh with a search for lower electronic states, and on the coarse mesh, in our DFT code, 5 runs (128 to 129 atoms): 565 to 3,744 s each on 16 vCPUs (AMD EPYC, Intel Xeon).", "single points in PBEsol, RPBE, optB86b-vdW, in our DFT code, 4 runs (128 to 129 atoms): 83 to 581 s each on 8 vCPUs (AMD EPYC, Intel Xeon).", "relaxations of a reference crystal or molecule in each functional, in our DFT code, 8 runs (2 to 8 atoms): 4 to 13 s each on 8 vCPUs (AMD EPYC).", "a search for single sites' forms with the learned potential PET-OMat-S 1.0, which only proposes structures, 2 runs (128 atoms): 90 to 127 s each on 4 vCPUs (AMD EPYC).", "r²SCAN relaxations of one site, in our DFT code, 2 runs (128 atoms): 181 to 249 s each on 8 vCPUs (Intel Xeon).", "a search for forms and paths with the learned potential PET-OMat-S 1.0, which only proposes structures (129 atoms): 609 s on 8 vCPUs (Intel Xeon).", "a stretch of the search for the lowest path, which is many r²SCAN relaxations and elastic bands, in our DFT code (129 atoms): 2,434 s on 16 vCPUs (AMD EPYC).", "single points in HSE06, in our DFT code (129 atoms): 39 s on one H100."]}